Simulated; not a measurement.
{"formula": "Tl2CuPdCl6", "space_group": "I4/mmm", "property": "relaxed structure and formation energy", "method": {"name": "r²SCAN", "program": "our DFT code", "known_error": "On oxides and halides in our tests, it missed measured formation enthalpies by 0.07 eV per atom and volumes by 1% on average. Its competing phases and elements may have used any of our builds. Put on one zero, their energies agreed within 0.13 meV per atom in nine of ten, but about one magnetic run in fifty ended in another state."}, "notes": ["A learned potential took the relaxation's first steps, and DFT finished it. No distortion of lower symmetry was looked for, except any that an order of spins or orbitals brings, so the crystal may be unstable against one.", "The values with spin–orbit coupling rest on a further run, with no atom moved and the spins started along c. All the others leave it out. In our tests on six compounds, our DFT code and VASP differed by 0.01 eV per atom on average in the coupling's effect on the formation energy.", "The hull is built from a list of measured and predicted phases of these elements, in the same method. Most of those were relaxed by a learned potential and then loosely by DFT, which in a few left the potential's cell as it was.", "In our tests the cohesive energies of 22 transition metals missed by 0.4 eV per atom on average, and a compound carries its elements' errors in proportion.", "Without spin–orbit coupling, which lowers free atoms of Tl, Pb, Bi and Po, the cohesive energy is too high.", "The states at the Fermi level are averaged over about 0.1 eV.", "A label such as Cl1 counts that element's sites, in the structure's order.", "Our list of phases has no other structure of this formula, so none was compared.", "r²SCAN binds monovalent Cu in halides too weakly against divalent Cu and the metal, by 0.3 to 0.5 eV for each Cu atom in our tests against measurement. So it makes the real CuCl, CuBr and CuI unstable, and halides with less Cu too stable.", "Without a U, r²SCAN can turn an insulating oxide or halide with moments into a metal.", "r²SCAN can give a metal moments that are too large, or that the real one lacks, and can choose the wrong order."], "values": {"formation_energy_eV_per_atom": -0.914, "energy_above_hull_meV_per_atom": 17, "cohesive_energy_eV_per_atom": 2.91, "band_gap_eV": 0.0, "states_at_fermi_level_per_eV_per_atom": 0.14, "unenhanced_sommerfeld_coefficient_mJ_per_K2_per_mol_of_atoms": 0.33, "density_g_per_cm3": 5.63, "volume_Å3_per_atom": 23.32, "magnetic_order": "ferromagnetic", "kind_of_order_is_decided_in_this_method": true, "net_moment_μB_per_formula_unit": 0.58, "formation_energy_with_spin_orbit_eV_per_atom": -0.876, "band_gap_with_spin_orbit_eV": 0.0, "states_at_fermi_level_with_spin_orbit_per_eV_per_atom": 0.15, "dimensions_of_bonding": 3, "is_polar": false, "nearest_neighbours_Å": {"Cu–Cl": 2.31, "Pd–Cl": 2.41, "Tl–Cl": 3.45}, "neighbours": {"Tl": "12 Cl (8 at 3.45 and 4 at 3.47 Å) [TlCl₁₂ cuboctahedron]", "Cu": "6 Cl (2 at 2.31 and 4 at 2.49 Å) [CuCl₆ octahedron]", "Pd": "6 Cl (4 at 2.41 and 2 at 2.55 Å) [PdCl₆ octahedron]", "Cl1": "1 Cu at 2.31 Å, 1 Pd at 2.55 Å (Cu–Cl–Pd 180°) and 4 Tl at 3.47 Å", "Cl2": "1 Pd at 2.41 Å, 1 Cu at 2.49 Å (Pd–Cl–Cu 180°) and 4 Tl at 3.45 Å"}, "lowest_mixture_of_other_formulas": [{"formula": "Tl2PdCl4", "space_group": "P4/mmm", "share_of_atoms": 0.7, "formation_energy_eV_per_atom": -1.005, "structure_is_from": "the Materials Project"}, {"formula": "CuCl2", "space_group": "C2/m", "share_of_atoms": 0.3, "formation_energy_eV_per_atom": -0.755, "structure_is_from": "the Materials Project"}], "energy_above_that_mixture_meV_per_atom": 17}, "structure": {"cell": {"a": 6.928, "c": 9.72}, "sites": [["Tl", "4d", 0, 0.5, 0.25], ["Cu", "2a", 0, 0, 0], ["Pd", "2b", 0, 0, 0.5], ["Cl", "4e", 0, 0, 0.2375], ["Cl", "8h", 0.2543, 0.2543, 0]], "relaxed_in": "r²SCAN", "before_relaxation": {"source": "a calculated one from the Open Quantum Materials Database", "space_group": "C2/m", "cell": {"a": 11.968, "b": 6.97, "c": 6.996, "beta": 125.52}, "sites": [["Tl", "4i", 0.2497, 0, 0.752], ["Cu", "2a", 0, 0, 0], ["Pd", "2d", 0, 0.5, 0.5], ["Cl", "4i", 0.2385, 0, 0.2236], ["Cl", "8j", 0.0069, 0.2538, 0.2621]]}}, "notes_on_the_results": {"notes": ["The crystal's relaxation began in space group C2/m with 10 atoms in the primitive cell, and ended within 0.03 Å of the higher symmetry of space group I4/mmm.", "Through its 12 Cl, Tl shares faces with 6 Tl, 4 Cu and 4 Pd, and corners with 12 Tl. Through its 6 Cl, Cu shares faces with 8 Tl, and corners with 6 Pd. Through its 6 Cl, Pd shares faces with 8 Tl, and corners with 6 Cu.", "The formation energy is relative to hcp Tl, fcc Cu, fcc Pd (ferromagnetic in r²SCAN, unlike the real metal; the moments lower that metal by about 10 meV per Pd atom) and Cl₂ molecules.", "Its electrons could fill whole bands, but these overlap the next by at least 1.52 eV."]}, "run_times": {"relaxation_and_ground_state": ["The learned potential PET-MAD, first guess at the structure, which DFT may not use (10 atoms): 9 s on 4 vCPUs (Intel Xeon).", "Our DFT code, r²SCAN single point, 5 runs (10 atoms): from 9 s (72 k-points, light settings) to 32 s (48 k-points, spin-polarised) on 4 vCPUs (Intel Xeon), summing to 90 s.", "Our DFT code, r²SCAN single point, 5 runs (spin-polarised, light settings): from 9 s (20 atoms, 36 k-points) to 35 s (40 atoms, 18 k-points) on 16 vCPUs, summing to 86 s.", "Our DFT code, r²SCAN relaxation, 10 runs: from 19 s (10 atoms, 7×7×7 k-mesh, 6 steps) to 9.3 min (40 atoms, 112 k-points, spin-polarised, 9 steps) on 16 vCPUs (Intel Xeon), summing to 21 min.", "Our DFT code, r²SCAN single point with band energies (10 atoms, 448 k-points, bands at 290 k-points, spin-polarised): 35 s on 16 vCPUs (Intel Xeon).", "Our DFT code, r²SCAN single point with density of states (10 atoms, 75 k-points, 600-point k-mesh for the density of states, spin-polarised): 24 s on 16 vCPUs (Intel Xeon).", "Our DFT code, r²SCAN+SOC single point with density of states (10 atoms, 75 k-points, 600-point k-mesh for the density of states): 35 s on 16 vCPUs (Intel Xeon).", "Together these used 6.5 vCPU-hours."]}}